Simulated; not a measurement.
{"formula": "NbBe12", "space_group": "I4/mmm", "property": "surface energy and work function", "of": {"face": "(1 1 0)", "terminations": ["2 Be, with 2 Be at 0.77 Å and 2 Be at 1.47 Å beneath it as cut", "2 Be, with 2 Be at 0.70 Å and NbBe2 at 1.82 Å beneath it as cut"]}, "method": {"name": "r²SCAN on a slab", "program": "dft", "known_error": "In our r²SCAN tests, work functions were 0.2 eV too low on average and up to 0.7 (37 faces of 16 crystals), and five elements' mean surface energies within 21% of measurement; compounds' are untested."}, "notes": ["The surface stress is rough: in our test on one face of a metal, it went from 0.8 to 1.9 N/m with the mesh and the thickness.", "The cut breaks 82.9 Be–Be (2.12 to 2.60 Å) and 9.2 Nb–Be (2.80 Å) bonds per nm², for the two new faces together.", "The slab's two sides differ, so its energy and stress are their means, and any pair of numbers is in the order of the terminations.", "The slab is bare and stoichiometric. A learned potential (PET-OMat) chose its cut and starting positions, from which r²SCAN relaxed it, with its middle held. A reconstruction may have been missed, and no other thickness was tried."], "structure": {"cell": {"a": 7.331, "c": 4.189}, "sites": [["Nb", "2a", 0, 0, 0], ["Be", "8f", 0.25, 0.25, 0.25], ["Be", "8i", 0.3522, 0, 0], ["Be", "8j", 0.2828, 0.5, 0]], "relaxed_in": "r²SCAN", "starting_structure": "a calculated one from the Materials Project", "slab": {"atoms": 26, "thickness_A": 10.4, "surface_cell": {"a": 4.19, "b": 5.59, "gamma": 68.0}}}, "values": {"mean_surface_energy_J_per_m2": 2.56, "work_function_eV": [5.12, 4.72], "mean_tensile_surface_stress_averaged_over_directions_N_per_m": 2.4, "outer_atoms_move_out_from_slab_middle_A": [{"Be": -0.07}, {"Be": -0.07}]}, "ground_state": {"method": "r²SCAN", "program": "dft", "energy_above_hull_meV_per_atom": 0, "magnetic_order": "none"}, "notes_on_the_results": {"notes": ["Another cut of this face gives 2.55 J/m²."]}, "run_times": {"this_property": ["The learned potential PET-OMat, first guess at the structure, which DFT may not use (13 atoms): 22 s on 4 vCPUs (Intel Xeon).", "The learned potential PET-OMat, screening and relaxations of candidate slabs, 3 runs (at most 112 atoms): from 63 s (1 face) to 3.1 min (12 faces) on 16 vCPUs (Intel Xeon), summing to 5.3 min.", "r²SCAN relaxation in a fixed cell, 5 runs (cell with vacuum): from 22 s (26 atoms, 81 k-points, 5 steps) to 2.1 min (78 atoms, 28 k-points, 6 steps) on 16 vCPUs, summing to 3.7 min.", "r²SCAN single point, 10 runs: from 10 s (13 atoms, 13×13×13 k-mesh) to 82 s (78 atoms, 50 k-points, cell with vacuum) on 16 vCPUs, summing to 6.4 min.", "Together these used 4.1 vCPU-hours.", "These runs were for 5 cuts of its faces together."]}}